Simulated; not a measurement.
{"step": "NiCl* → Ni* + Cl*", "face": "NiSi₂(111)", "about": "Part of a network of reactions for the thermal atomic layer deposition of NiSi2 on itself. The slab was cut from the crystal at rev-vdW-DF2's lattice (a = 5.437 Å), and is 10.9 Å thick, with its lowest 50% of atoms held and Si outermost. In rev-vdW-DF2 it had the lowest surface energy of 18 endings of 9 low-index faces that aren't polar, each in its smallest cell, at chemical potentials midway between those of the film's equilibria with its two neighbouring solids. In rev-vdW-DF2's tests of this slab with Cl, CO and an adatom, a finer k-mesh than the energies' moved an energy of adsorption by up to 0.02 eV (2.5%), a wider cell (where the site was the same) by 0.009 eV (1.1%), and more held layers by 0.01 eV (1.2%), where the percentages are of those energies' mean size.", "method": "Plane-wave PAW DFT in our DFT code. rev-vdW-DF2 made the structures and vibrations, from starts that learned potentials proposed, and r²SCAN+rVV10, optB88-vdW and RPBE are single points on those structures. optB88-vdW is close kin to rev-vdW-DF2, so their agreement shows little, and RPBE has no dispersion, so it binds large fragments too weakly. A star marks what is adsorbed. Each fragment is alone in its cell on a clean face, where a film that grows is crowded and rough. Energies are electronic, with no zero-point energy unless they say so. The slab is Ni36Si72, with its lowest 54 atoms held, in a cell of 1.15 nm² by 27.5 Å, with a dipole correction. Its k-mesh is 2×2 shifted for structures and 3×3 shifted for energies, which are extrapolated from a Gaussian smearing of 0.2 eV. Each energy had a search for lower electronic states. rev-vdW-DF2's also tested for a magnet, and the other methods have spin only where it found one. Wavenumbers are with the slab held still, so by the reduced mass the stretch of a bond to one of its atoms is too low, by up to about half where that atom is much the lighter. Reactants and products are each at their lowest found, and apart, from runs that aren't among those timed here. Atoms count as bonded within 1.22 times the sum of their covalent radii plus 0.1 Å, and hollows of different stacking aren't told apart.", "search": "The learned potential PET-MAD began 18 scans and 40 guesses with the bonds half made, and refined the lowest, which it also tried at 24 other places. Another learned potential climbed from 32 copies of the lowest tops. DFT tried 3 of the lowest paths, and a lower one may exist. Moves between sites and conformers are taken to be faster than the step. One calculator jumped between all these structures, which is the likely cause of any warning on its trajectory's energy.", "known_errors": ["Against 15 barriers of small molecules on Ru, Rh, Ir and NiAl, derived from measurements (three are those of functionals that match molecular beams, one of them RPBE), the mean absolute error was 0.41 eV (46% of the mean size) in rev-vdW-DF2, 0.50 (55%) in r²SCAN+rVV10, 0.35 (39%) in optB88-vdW and 0.16 (18%) in RPBE. On average rev-vdW-DF2 put the 7 from the gas 0.56 eV (77%) too low, the 5 splittings on the surface 0.29 eV (31%) too low and the 3 recombinations 0.28 eV (22%) too high. In rev-vdW-DF2, 29 differences between them of over 0.2 eV (0.87 on average) were 58% off, and 86% had the right sign. So rev-vdW-DF2 missed our pass mark (0.2 eV and 25%, with differences under 50% off and 85% right in sign). RPBE met it. Trends between faces are barely tested. No measured case had a halogen, a precursor or a large ligand, or was on Mo or a silicide.", "In all 26 whole reactions that were checked against tabulated enthalpies (of metal halides, carbonyls and RuO₄), all four methods put the way from the gaseous precursor to the film too far uphill, by a mean 1.6 to 1.9 eV a molecule (47% to 57% of the mean size). Their spread doesn't show this error, and how it's shared among the steps is unknown.", "A random 162 steps were searched again on PET-MAD alone, about three times as hard and from another seed. In rev-vdW-DF2 its top was over 0.1 eV lower (about 14% of a typical barrier) in 24, and that much higher in 11. Only 10 of the lower ones were converged saddles that lead to the products, and those were at most 0.5 eV lower.", "As a test of the program alone, VASP made r²SCAN+rVV10 single points on the same structures for 1099 steps of smaller fragments without spin. Its barriers differed from our DFT code's by a mean 0.004 eV (0.6% of their mean size), and by at most 0.03."], "outcome": "The top is a saddle that was converged on DFT's forces, with a negative curvature along its mode. DFT relaxations from its two sides gave the structures before and after it. Those could stop at 0.05 eV/Å, so either may be a shelf and no true minimum.", "reaction_energy_eV": {"rev-vdW-DF2": -0.23, "r²SCAN+rVV10": -0.27, "optB88-vdW": -0.23, "RPBE": -0.26, "range": "0.04 eV, 16% of their mean size (0.04 eV without RPBE)", "signs": "agree"}, "in_rev-vdW-DF2": {"apart": {"NiCl*": "Ni to 3 Ni and 4 Si; Cl to 1 Si", "Ni*": "Ni to 3 Ni and 4 Si", "Cl*": "Cl to 1 Si"}, "along_the_path": {"before": {"eV_against_the_top_on_the_structures_mesh": -0.27, "parting_Ni1–Cl2_Å": 2.23, "bonded": "Ni to 1 Ni and 3 Si; Cl to 1 Si"}, "top": {"eV_against_the_top_on_the_structures_mesh": 0.0, "parting_Ni1–Cl2_Å": 3.15, "bonded": "Ni to 1 Ni and 2 Si; Cl to 1 Si"}, "after": {"eV_against_the_top_on_the_structures_mesh": -1.4, "parting_Ni1–Cl2_Å": 4.65, "bonded": "Ni to 3 Ni and 4 Si; Cl to 1 Si"}}, "at_the_top": {"bonds_to_the_slab_Å": {"Ni1–Si(s)": [2.25, 2.25], "Ni1–Ni(s)": [2.41], "Cl2–Si(s)": [2.12]}, "bader_charge_e": -0.8, "bader_charges_e": {"Ni1": -0.07, "Cl2": -0.73}, "work_function_eV": {"clean": 4.74, "with_it": 4.75}, "d_band_centre_of_the_bonded_atoms_when_clean_eV": -2.67, "largest_move_of_a_slab_atom_Å": 0.16, "wavenumbers_cm-1": "70i 65 70 162 203 293", "structure_Å": "Ni1 0.00 0.00 1.31; Cl2 -2.64 -1.51 2.12; Ni(s) -0.88 -0.51 -0.87; Si(s) 1.05 -1.56 0.07; Si(s) -0.82 1.69 0.07; Si(s) -2.75 -1.59 0.00"}}, "run_times": ["a search for a fragment's poses with the learned potential PET-MAD (110 atoms): 280 s on 16 vCPUs (AMD EPYC).", "a search for a step's saddles with the learned potential PET-MAD (110 atoms): 1,361 s on 16 vCPUs (AMD EPYC).", "rev-vdW-DF2 search for a saddle and its ends in our DFT code, with the learned potential PET-MAD choosing the steps, 2 runs (110 atoms): 1,003 to 3,958 s each on 16 vCPUs (AMD EPYC).", "rev-vdW-DF2 relaxation of a slab in our DFT code (108 atoms): 33 s on 16 vCPUs (AMD EPYC).", "rev-vdW-DF2 single point on a slab in our DFT code, with a search for lower electronic states, 3 runs (108 to 110 atoms): 26 to 425 s each on 16 vCPUs (AMD EPYC).", "r²SCAN+rVV10 single point on a slab in our DFT code, with a search for lower electronic states, 2 runs (108 to 110 atoms): 128 to 198 s each on 16 vCPUs (AMD EPYC).", "optB88-vdW single point on a slab in our DFT code, with a search for lower electronic states, 2 runs (108 to 110 atoms): 47 to 63 s each on 16 vCPUs (AMD EPYC).", "RPBE single point on a slab in our DFT code, with a search for lower electronic states, 2 runs (108 to 110 atoms): 45 to 59 s each on 16 vCPUs (AMD EPYC, Intel Xeon).", "searches for saddles and their ends with a learned potential, and not DFT (110 atoms): 14 s on one shared H100.", "rev-vdW-DF2 force constants of an adsorbate by finite differences in our DFT code (110 atoms): 319 s on 16 vCPUs (AMD EPYC)."]}